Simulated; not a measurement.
{"formula": "CsRb3K2I6", "space_group": "C2/m", "property": "refractive index and optical absorption", "method": {"name": "r²SCAN+rVV10 by independent particles, moved to HSE06's gap, without excitons, local fields, phonons or spin–orbit coupling", "program": "dft", "known_error": "In our tests on 54 crystals with direct gaps over 1.2 eV, it missed the refractive index measured below the gap by 3% on average, while Abbe numbers were about a quarter too high, and absorption near the edge was often only half the measured."}, "notes": ["The onsets rest on HSE06's gap, which is too narrow in such halides, and leave out excitons, which lower a real edge and so take back part of that error. In our tests on five, that gap lay from 1.5 eV under the measured edge of absorption to 0.3 above it.", "The remaining notes are on the crystal's structure and ground state.", "The gap of a halide in r²SCAN+rVV10 is typically 25 to 35% too narrow, by our tests.", "With spin–orbit coupling a gap in r²SCAN+rVV10 is usually too narrow, so it needn't be nearer the real one than the gap without."], "caution": "Some of these results are doubtful; see the notes after them.", "values": {"refractive_index_at_long_wavelengths": 1.71, "electronic_permittivity": 2.91, "refractive_index_at_589_nm": 1.74, "birefringence_at_long_wavelengths": 0.001, "birefringence_at_589_nm": 0.002, "abbe_number": 27, "onset_of_direct_absorption_at_1_per_μm_eV": 4.94, "onset_above_band_gap_eV": 0.02, "onset_of_direct_absorption_at_10_per_μm_eV": 5.7, "direct_absorption_at_589_nm_per_μm": 0, "efficiency_of_an_ideal_solar_cell_0.5_μm_thick_by_direct_absorption_percent": 0.0}, "structure": {"cell": {"a": 22.394, "b": 5.139, "c": 10.314, "beta": 103.13}, "sites": [["Cs", "2a", 0, 0, 0], ["Rb", "2c", 0, 0, 0.5], ["Rb", "4i", 0.3362, 0, 0.1686], ["K", "4i", 0.3307, 0, 0.6627], ["I", "4i", 0.1686, 0, 0.5773], ["I", "4i", 0.1715, 0, 0.0949], ["I", "4i", 0.4947, 0, 0.7364]], "relaxed_in": "r²SCAN+rVV10", "starting_structure": "a calculated one from the Alexandria database"}, "ground_state": {"method": "r²SCAN+rVV10", "program": "dft", "energy_above_hull_meV_per_atom": 15, "magnetic_order": "none"}, "notes_on_the_results": {"notes": ["Every transition is moved up by 0.49 eV, which makes the least direct gap 4.92 eV, as in HSE06. That is also its band gap.", "The transition across r²SCAN+rVV10's least direct gap, at Γ, is allowed: its Kane energy 2|p|²/m is 7.75 eV, as a mean over polarisations. That is summed over the 3 transitions within about 0.03 eV of the lowest.", "The polarisations' onsets lie close together: their spread, from where one reaches 1 per μm to where all do, is 0.01 eV.", "Up to 12 eV, the mean ε₂, smoothed by 0.1 eV, has peaks of 4.9 at 6.9 eV and 5.2 at 8.7 eV.", "Spin–orbit coupling, which is left out, narrows the least direct gap by 0.34 eV, and may move the onsets by as much."]}, "run_times": {"this_property": ["HSE06 single point with band energies (12 atoms, 10 k-points, bands at 5 k-points): 17 s on 16 vCPUs (AMD EPYC).", "r²SCAN+rVV10 single point with independent-particle optics (12 atoms, 36 k-points, 172 bands, k·p interpolation between the k-points): 2.6 min on 4 vCPUs (Intel Xeon).", "r²SCAN+rVV10 single point with independent-particle optics (12 atoms, 36 k-points, 1 k-point for the optics, 42 empty bands): 84 s on 4 vCPUs (Intel Xeon).", "Together these used 21 vCPU-minutes."]}}